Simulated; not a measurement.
{"formula": "LaY6Se8", "space_group": "Fm-3m", "property": "plasma frequency and Fermi velocity", "method": {"name": "r²SCAN+rVV10", "program": "The DFT code and BoltzTraP2 26.3.1", "known_error": "In our tests on 28 metals, its plasma frequencies missed the measured ones by 13% in the median and were mostly too high, most of all in the magnets Fe and FeSn, at 1.7 and 2.6 times the measured."}, "notes": ["BoltzTraP2 interpolated the bands from 2600 irreducible k-points. The sums over the Fermi surface are at 300 K, without spin–orbit coupling. The plasma frequency is Drude's, unscreened. All electrons are taken to have one mean free path λ, which isn't calculated. Correlations that make electrons heavier are left out."], "structure": {"cell": {"a": 11.492}, "sites": [["La", "4a", 0, 0, 0], ["Y", "24d", 0, 0.25, 0.25], ["Se", "8c", 0.25, 0.25, 0.25], ["Se", "24e", 0.2616, 0, 0]], "relaxed_in": "r²SCAN+rVV10", "starting_structure": "a calculated one from the Alexandria database"}, "values": {"plasma_frequency_eV": 4.03, "rms_fermi_velocity_1e5_m_per_s": 6.51, "resistivity_times_mean_free_path_1e-16_ohm_m2": 20.9}, "ground_state": {"method": "r²SCAN+rVV10", "program": "dft", "energy_above_hull_meV_per_atom": 38, "magnetic_order": "none"}, "notes_on_the_results": {"notes": ["On their own k-mesh, these sums have 0.37 states per eV and atom at the Fermi level."]}, "run_times": {"this_property": ["r²SCAN+rVV10 single point with band energies, 14 runs (15 atoms, 5×5×5 k-mesh): from 6 s (bands at 16 k-points) to 77 s (bands at 320 k-points) on 16 vCPUs, summing to 8.5 min.", "BoltzTraP2, band interpolation and Boltzmann transport, 7 runs (15 atoms, 6 bands): from 6 s (16 irreducible k-points) to 1.7 min (2,600 irreducible k-points) on 4 vCPUs (AMD EPYC), summing to 2.6 min.", "Together these used 2.4 vCPU-hours."]}}